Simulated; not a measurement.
{"formula": "Mn6FeRu", "space_group": "Cmmm", "property": "orbital make-up of the electronic states", "method": {"name": "r²SCAN, with Löwdin's projections of the states", "program": "our DFT code", "known_error": "In our tests on 61 crystals, our DFT code and VASP agreed within 0.05 eV on a centre and 1 point on a share nine times in ten, but another choice of orbitals often changes a share by 10 to 60% of itself, and typically moves a centre by 0.1 eV, or by 0.3 for an early metal's d and 0.7 for a metal's p."}, "notes": ["Our DFT code projects the states on free atoms' orbitals, made orthogonal by Löwdin's method, and our own script averages over energy, so counts and shares are approximate.", "A shell's centre is the mean energy of the middle 80% of its filled states, over all its element's atoms, and its marks are the means around their 10% and 90% points. Its count includes its share of the bonds, so a formally empty shell has one too.", "Energies are from the Fermi level, and states are counted down to −12 eV. A shell may have gaps between its marks, so its centre is a mean and needn't be a level. Weight in a distant band can pull a mark far out, and the centre too.", "Densities of states are of both spins, and are converged to about 5%, except beside narrow peaks and in dips. Those at the Fermi level are averaged over about 0.1 eV, so beside a steep edge they take in its tail.", "The rest of the states lies in shells that aren't named, such as most elements' outer s, or in no orbital, as between the atoms. Most metals' empty p shells aren't projected on, so their neighbours' counts and shares take in part of that weight.", "The remaining notes are on the crystal's structure and ground state.", "r²SCAN puts the magnetic metals Cr, Fe and Co too low in energy beside many of their compounds, so one that has been made can seem unstable, most of all where that element is among its competing phases.", "A non-collinear magnetic order, of which none was calculated, may be lower.", "r²SCAN can give a metal moments that are too large, or that the real one lacks, and can choose the wrong order.", "r²SCAN's large moments on Mn made several metals' volumes over 5% too large in our tests."], "values": {"filled_shells": {"Mn 3d": {"electrons_per_atom": 5.6, "centre_eV": -3.18, "lower_mark_eV": -4.6, "upper_mark_eV": -1.2}, "Fe 3d": {"electrons_per_atom": 6.8, "centre_eV": -2.33, "lower_mark_eV": -4.3, "upper_mark_eV": -0.7}, "Ru 4d": {"electrons_per_atom": 7.7, "centre_eV": -2.44, "lower_mark_eV": -4.7, "upper_mark_eV": -0.8}}, "states_at_the_fermi_level_per_eV_per_atom": 0.34, "mean_states_per_eV_per_atom_in_ranges_from_the_fermi_level": {"−1.5 to 0 eV": 0.93, "−0.3 to 0 eV": 0.33, "0 to 0.3 eV": 0.44, "0 to 1.5 eV": 1.01}, "shares_at_the_fermi_level_percent": {"Mn 3d": 62, "Fe 3d": 11, "Ru 4d": 7, "the rest": 20}, "states_at_the_fermi_level_per_eV_per_atom_of_its_element": {"Mn 3d": 0.28, "Fe 3d": 0.29, "Ru 4d": 0.19}}, "structure": {"cell": {"a": 7.094, "b": 7.851, "c": 3.92}, "sites": [["Mn", "4e", 0.25, 0.25, 0], ["Mn", "4h", 0.2479, 0, 0.5], ["Mn", "4j", 0, 0.2529, 0.5], ["Fe", "2a", 0, 0, 0], ["Ru", "2b", 0.5, 0, 0]], "relaxed_in": "r²SCAN", "starting_structure": "a calculated one from the Alexandria database"}, "ground_state": {"method": "r²SCAN", "program": "our DFT code", "energy_above_hull_meV_per_atom": 15, "magnetic_order": "ferrimagnetic"}, "notes_on_the_results": {"notes": ["Within 1.5 eV of the Fermi level the density of states, per eV and atom and averaged over about 0.1 eV, is highest (1.37) at +1.00 eV. Within 1.5 eV of the Fermi level it is lowest (0.29) at −0.10 eV."]}, "run_times": {"this_property": ["Our DFT code, r²SCAN single point with density of states (8 atoms, 441 k-points, 2,873-point k-mesh for the density of states, spin-polarised): 50 s on 16 vCPUs (AMD EPYC)."]}}